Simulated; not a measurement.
{"material": "amorphous SrTiO₃ on 4H-SiC", "family": "amorphous insulators on GaN and silicon carbide", "design": {"channel": "4H-SiC", "host": "Sr", "guest": "Ti", "share": 0.5, "nitrogen": 0}, "what": "one cell of amorphous SrTiO₃", "formula": "Sr21Ti21O63", "method": "Quenched from the melt with the learned potential PET-MAD, which also gave the vibrations, and relaxed with its cell in r²SCAN (our DFT code). The gap with vibrations is from one snapshot, so its difference from the gap at rest is noisy. A gap is at Γ. It passes over one filled level for every 20 anions, and up to as many empty ones that are spread over fewer than ten atoms. The optical permittivity is from r²SCAN in VASP.", "check_against_measurements": {"summary": "Barriers for holes were compared with 18 photoemission values from three groups, mostly of simple oxides on GaN. A change of insulator within one group's values was 0.63 eV off, against 1.03 eV for predicting no change, but among the metal oxides alone it was hardly better than predicting no change. Barriers for electrons failed the same check (1.6 eV off, no better than no change), and oxynitrides, the interface's own dipole and the other properties are unchecked.", "properties": {"barrier for holes": {"bar": "missed, with an error in a change of 0.63 eV, where 0.5 was allowed and predicting no change gives 1.03", "least_change_taken_as_resolved": "0.65 eV"}}, "failed": {"barrier for electrons": "an error in a change of 1.63 eV, against a bar of 0.50 and 1.60 for predicting no change"}}, "known_limit": "Against 12 measured cases on GaN and SiC, ten of this method's conduction edges were within about 0.8 eV, as often high as low. MgO's was about 3 eV too low, and that of an oxide of Al and Ti 1.5 eV too high. So a change in the barrier for electrons between insulators was no better than predicting none.", "caveats": ["By our own rule, a cell is partly crystallised if its cations' strongest Bragg peak is over half a perfect crystal's. Glassy ones have 0.15 to 0.4 of it, and some lie between.", "The hybrid's gaps of these glasses can miss those of real films by about 2 eV either way. Silica's is 9.9 eV against a measured 8.9 (Afanas'ev and Stesmans, 2000), and MgO's barriers on GaN are 2.3 eV for holes and 0.1 for electrons, against a measured 1.2 and 2.8 (Supardan and colleagues, 2019)."], "quench_ps": 13.8, "partly_crystallised": false, "density_g_cm3": 3.707, "optical_permittivity_zz": 3.38, "gap_ev": {"r2scan": 3.659, "hse06": 4.868, "dielectric_dependent_pbe0": 6.068, "dielectric_dependent_pbe0_with_vibrations": 5.821}, "cations": {"Sr": {"anions_around": 6.143, "median_bond_angstrom": 2.524}, "Ti": {"anions_around": 4.857, "median_bond_angstrom": 1.867}}, "largest_force_left_ev_angstrom": 0.039, "structure_from_learned_potential": {"lattice_angstrom": [[11.997, 0.0, 0.0], [0.0, 11.997, 0.0], [0.0, 0.0, 11.997]], "sites_fractional": [["Sr", 0.4591, 0.2583, 0.0489], ["O", 0.2009, 0.2261, 0.4987], ["Sr", 0.9341, 0.0504, 0.1757], ["Ti", 0.6674, 0.5245, 0.9979], ["Sr", 0.7381, 0.8616, 0.6191], ["Ti", 0.1429, 0.096, 0.4204], ["O", 0.8364, 0.3366, 0.7935], ["Ti", 0.4837, 0.3871, 0.5547], ["Ti", 0.907, 0.6426, 0.528], ["O", 0.7876, 0.1562, 0.2504], ["Ti", 0.1663, 0.4494, 0.9445], ["O", 0.2264, 0.7591, 0.7074], ["O", 0.4046, 0.3115, 0.426], ["O", 0.9744, 0.7808, 0.9192], ["O", 0.2282, 0.4286, 0.3228], ["O", 0.7749, 0.0363, 0.4558], ["O", 0.3223, 0.4015, 0.6015], ["Sr", 0.613, 0.0361, 0.2467], ["O", 0.7939, 0.7281, 0.45], ["O", 0.611, 0.6562, 0.0416], ["Ti", 0.7121, 0.1066, 0.9759], ["Sr", 0.5247, 0.7521, 0.2352], ["O", 0.1767, 0.0453, 0.8688], ["Sr", 0.8226, 0.5361, 0.2202], ["Sr", 0.9004, 0.6176, 0.8326], ["O", 0.2999, 0.7884, 0.9338], ["Ti", 0.2715, 0.5211, 0.1801], ["O", 0.5164, 0.4409, 0.6987], ["O", 0.7984, 0.2194, 0.5981], ["O", 0.3063, 0.481, 0.8442], ["O", 0.5697, 0.2375, 0.2143], ["O", 0.707, 0.8548, 0.2302], ["Ti", 0.3475, 0.7971, 0.789], ["O", 0.8206, 0.5468, 0.0108], ["Sr", 0.1223, 0.7451, 0.0476], ["O", 0.9246, 0.9122, 0.3476], ["Ti", 0.0953, 0.5242, 0.3605], ["Ti", 0.4134, 0.153, 0.4601], ["Sr", 0.1071, 0.8092, 0.3378], ["O", 0.6649, 0.4305, 0.1184], ["O", 0.9168, 0.9578, 0.6183], ["O", 0.0804, 0.4146, 0.0609], ["Sr", 0.2486, 0.2117, 0.7112], ["Sr", 0.1931, 0.5597, 0.6831], ["O", 0.1999, 0.9, 0.1768], ["Sr", 0.4123, 0.6209, 0.9809], ["O", 0.3973, 0.137, 0.6026], ["O", 0.4676, 0.693, 0.7899], ["Sr", 0.7853, 0.7961, 0.0145], ["O", 0.0317, 0.6499, 0.4393], ["O", 0.4129, 0.2577, 0.8345], ["O", 0.864, 0.5024, 0.5425], ["O", 0.6673, 0.6518, 0.6221], ["Ti", 0.0872, 0.1585, 0.9051], ["Ti", 0.9281, 0.008, 0.4811], ["O", 0.5428, 0.5039, 0.4809], ["O", 0.0729, 0.5097, 0.8465], ["O", 0.1219, 0.0988, 0.2748], ["Ti", 0.713, 0.2761, 0.1998], ["Ti", 0.6305, 0.6452, 0.4586], ["Ti", 0.8212, 0.8036, 0.3081], ["O", 0.6892, 0.5504, 0.832], ["O", 0.3969, 0.9366, 0.7868], ["O", 0.704, 0.7839, 0.8104], ["Ti", 0.2476, 0.3659, 0.47], ["Sr", 0.8934, 0.3203, 0.4359], ["O", 0.7542, 0.2375, 0.0418], ["O", 0.5491, 0.7597, 0.4413], ["O", 0.1286, 0.4572, 0.5069], ["O", 0.5905, 0.2806, 0.5584], ["O", 0.9875, 0.1586, 0.786], ["Sr", 0.3437, 0.9807, 0.9783], ["O", 0.9892, 0.4439, 0.3038], ["Sr", 0.5306, 0.4399, 0.2812], ["Sr", 0.9082, 0.3558, 0.9802], ["O", 0.4278, 0.9398, 0.2027], ["Sr", 0.7176, 0.4295, 0.6605], ["O", 0.2269, 0.5727, 0.0379], ["Sr", 0.1652, 0.2671, 0.1673], ["O", 0.3095, 0.0641, 0.381], ["O", 0.1561, 0.6203, 0.2528], ["O", 0.1029, 0.9626, 0.4745], ["Ti", 0.296, 0.0097, 0.2252], ["O", 0.3237, 0.3892, 0.1251], ["O", 0.7386, 0.1215, 0.8236], ["Ti", 0.6747, 0.1304, 0.5279], ["O", 0.1672, 0.2894, 0.8914], ["O", 0.3985, 0.594, 0.2003], ["O", 0.5619, 0.0851, 0.983], ["O", 0.6564, 0.6116, 0.3124], ["Ti", 0.4368, 0.4052, 0.823], ["O", 0.6408, 0.037, 0.6299], ["O", 0.9413, 0.7077, 0.6559], ["Sr", 0.5216, 0.0932, 0.7705], ["O", 0.7864, 0.9958, 0.0402], ["O", 0.7456, 0.3714, 0.3133], ["Sr", 0.0537, 0.8737, 0.7509], ["O", 0.0217, 0.1694, 0.0387], ["O", 0.3077, 0.1212, 0.1236], ["O", 0.9033, 0.7327, 0.2083], ["Ti", 0.621, 0.6701, 0.767], ["O", 0.5207, 0.4445, 0.942], ["O", 0.5514, 0.1035, 0.426], ["Ti", 0.8448, 0.1988, 0.7438], ["O", 0.9938, 0.1444, 0.4577]]}, "structure_after_r2scan": {"lattice_angstrom": [[11.774, -0.245, -0.342], [-0.245, 12.019, 0.027], [-0.342, 0.027, 12.212]], "sites_fractional": [["Sr", 0.4587, 0.2736, 0.0315], ["O", 0.1851, 0.24, 0.4866], ["Sr", 0.9154, 0.0619, 0.1731], ["Ti", 0.6823, 0.5146, 0.9889], ["Sr", 0.7202, 0.8574, 0.6199], ["Ti", 0.1251, 0.0992, 0.4153], ["O", 0.8639, 0.3309, 0.7952], ["Ti", 0.4861, 0.3931, 0.5578], ["Ti", 0.9122, 0.6311, 0.5243], ["O", 0.7931, 0.1773, 0.2638], ["Ti", 0.1784, 0.4465, 0.9418], ["O", 0.231, 0.7629, 0.7302], ["O", 0.4009, 0.3168, 0.4276], ["O", 0.9856, 0.7848, 0.9195], ["O", 0.2259, 0.4296, 0.3151], ["O", 0.7586, 0.0373, 0.4642], ["O", 0.3269, 0.4035, 0.6009], ["Sr", 0.6207, 0.0448, 0.2749], ["O", 0.7988, 0.731, 0.4723], ["O", 0.638, 0.6477, 0.0241], ["Ti", 0.7081, 0.1107, 0.9722], ["Sr", 0.4924, 0.7661, 0.277], ["O", 0.1825, 0.0301, 0.8893], ["Sr", 0.8207, 0.539, 0.2202], ["Sr", 0.9102, 0.6177, 0.8382], ["O", 0.3353, 0.792, 0.9488], ["Ti", 0.266, 0.5214, 0.171], ["O", 0.5271, 0.4651, 0.692], ["O", 0.7985, 0.2206, 0.6054], ["O", 0.3031, 0.4871, 0.8371], ["O", 0.5633, 0.2299, 0.2043], ["O", 0.6725, 0.8582, 0.2426], ["Ti", 0.3654, 0.7968, 0.8027], ["O", 0.8378, 0.5305, 0.0165], ["Sr", 0.1496, 0.7566, 0.0385], ["O", 0.8898, 0.9071, 0.3495], ["Ti", 0.0916, 0.523, 0.3451], ["Ti", 0.4003, 0.1597, 0.4648], ["Sr", 0.0673, 0.8087, 0.3167], ["O", 0.6558, 0.4225, 0.1091], ["O", 0.9148, 0.9336, 0.6127], ["O", 0.1076, 0.4137, 0.0676], ["Sr", 0.2291, 0.2328, 0.7005], ["Sr", 0.1763, 0.5727, 0.6833], ["O", 0.1917, 0.8998, 0.1864], ["Sr", 0.4322, 0.6194, 0.9912], ["O", 0.3664, 0.1347, 0.5996], ["O", 0.4796, 0.6881, 0.7945], ["Sr", 0.7924, 0.7976, 0.0083], ["O", 0.011, 0.6403, 0.412], ["O", 0.4085, 0.2747, 0.8116], ["O", 0.8486, 0.4953, 0.521], ["O", 0.6797, 0.6365, 0.6283], ["Ti", 0.1007, 0.1489, 0.9105], ["Ti", 0.9187, 0.9923, 0.4797], ["O", 0.5536, 0.4998, 0.4723], ["O", 0.0698, 0.4939, 0.8513], ["O", 0.0932, 0.1114, 0.2742], ["Ti", 0.7053, 0.2834, 0.1955], ["Ti", 0.6442, 0.6405, 0.47], ["Ti", 0.7825, 0.7856, 0.3088], ["O", 0.7087, 0.534, 0.8308], ["O", 0.4128, 0.9374, 0.7938], ["O", 0.7207, 0.7654, 0.8071], ["Ti", 0.2462, 0.376, 0.463], ["Sr", 0.8796, 0.3061, 0.4205], ["O", 0.7618, 0.2338, 0.0488], ["O", 0.5575, 0.7526, 0.4693], ["O", 0.1391, 0.4772, 0.4953], ["O", 0.5777, 0.2768, 0.5819], ["O", 0.0121, 0.1507, 0.7757], ["Sr", 0.3735, 0.9875, 0.9846], ["O", 0.9831, 0.4311, 0.2932], ["Sr", 0.5185, 0.4339, 0.277], ["Sr", 0.9245, 0.3516, 0.9875], ["O", 0.428, 0.9481, 0.2141], ["Sr", 0.7322, 0.4194, 0.6628], ["O", 0.2381, 0.5774, 0.0284], ["Sr", 0.1776, 0.2627, 0.1703], ["O", 0.2954, 0.0766, 0.3736], ["O", 0.1484, 0.6182, 0.2374], ["O", 0.0891, 0.9583, 0.4572], ["Ti", 0.2943, 0.0115, 0.2262], ["O", 0.3412, 0.3958, 0.1317], ["O", 0.7585, 0.122, 0.8307], ["Ti", 0.6702, 0.1276, 0.541], ["O", 0.184, 0.2826, 0.9033], ["O", 0.396, 0.6007, 0.2048], ["O", 0.5534, 0.1062, 0.9605], ["O", 0.6742, 0.6426, 0.3186], ["Ti", 0.4346, 0.4213, 0.8042], ["O", 0.6369, 0.034, 0.6413], ["O", 0.9834, 0.6614, 0.6554], ["Sr", 0.509, 0.1106, 0.7557], ["O", 0.7631, 0.9931, 0.043], ["O", 0.7247, 0.3811, 0.3094], ["Sr", 0.0632, 0.88, 0.758], ["O", 0.0212, 0.1633, 0.0303], ["O", 0.3033, 0.1174, 0.1216], ["O", 0.8719, 0.741, 0.2049], ["Ti", 0.63, 0.65, 0.7675], ["O", 0.523, 0.4495, 0.927], ["O", 0.5391, 0.1099, 0.4382], ["Ti", 0.8624, 0.1952, 0.7462], ["O", 0.9825, 0.1353, 0.4681]]}, "run_times": ["r²SCAN and HSE06 on the channel's crystal in our DFT code (8 atoms): 8 s on 16 vCPUs (Intel Xeon).", "melt, quench and vibrations of the glass with PET-MAD, 6 runs (105 atoms): 3,037 to 3,179 s each on 4 vCPUs (AMD EPYC).", "r²SCAN relaxation of the glass in our DFT code, 6 runs (105 atoms): 158 to 1,038 s each on 16 vCPUs (AMD EPYC, Intel Xeon).", "levels of the glass in our DFT code, once with HSE06 and twice with dielectric-dependent PBE0, 6 runs (105 atoms): 430 to 1,844 s each on 16 vCPUs (AMD EPYC, Intel Xeon).", "melt and quench of the insulator on the channel with PET-MAD, 10 runs (275 atoms): 987 to 1,497 s each on 16 vCPUs (AMD EPYC).", "r²SCAN relaxation of the stack in our DFT code, 10 runs (371 atoms): 227 to 561 s each on 16 vCPUs (AMD EPYC, Intel Xeon)."]}